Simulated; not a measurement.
{"step": "H in the O vacancy + H on a nearby anion → the vacancy + H₂, in a cell of charge +2", "site": "a vacancy of O", "place": "2.0 Å into the amorphous HfO₂ from interface 1, amorphous HfO₂ under amorphous SiO₂", "stack": "amorphous HfO₂ on amorphous SiO₂", "series": ["the reactions of one O vacancy (at O114, a vacancy of O) in a stack of amorphous HfO₂ on amorphous SiO₂, by the reagent", "the step H in the O vacancy + H on a nearby anion → the vacancy + H₂, in a cell of charge +2, at the O vacancy of amorphous HfO₂ in a stack of amorphous HfO₂ on amorphous SiO₂, by its depth at interface 1, amorphous HfO₂ under amorphous SiO₂"], "model": "The clean cell has 225 atoms and is 11.0 × 11.0 Å in the plane. It repeats 12 Å of amorphous HfO₂ and 12 Å of amorphous SiO₂, with no vacuum. The periodic stack has 12 Å of amorphous HfO₂ and 12 Å of amorphous SiO₂, with two abrupt interfaces and no hydrogen. Both glasses were melted and quenched together, with walls to keep their cations from mixing, on the learned potential NEP89, and then annealed on the learned potential PET-MAD, while a restraint kept the layers from polarising along the normal. This one was chosen from 12 that r²SCAN relaxed, by their energies, gaps, built-in fields and odd coordinations. r²SCAN aged it by keeping whichever of 441 local disturbances lowered it, and relaxed its atoms and its period at a fixed area. It is one model of many possible local structures.", "method": "Plane-wave PAW DFT in our DFT code, with waves that fade out about a cutoff of 510 eV and end at 561, the one k-point (¼, ¼, ¼) and 0.01 eV of Gaussian smearing. A model of springs sketched routes for this step, with its possible partners and the sides from which they meet. A learned potential followed those, and proposed 3 routes. The meta-GGA r²SCAN took a single point at each one's top, and relaxed the ends of the lowest 2, with all atoms free in a fixed lattice. It ran a climbing-image nudged elastic band of five inner images on 1 of them. The screened hybrid HSE06 then relaxed that route's ends and band again. The values in the double range-separated hybrid HISS are single points on HSE06's structures. A charge's periodic images are removed by this study's own solution of Komsa and Pasquarello's model for layered dielectrics. A band edge is the bulk's in the same functional, lined up by the potential in its layer. Every functional's start, top and end were solved with a search for lower electronic states. This is one step at one site of one model, and another mechanism can be lower. The energies have no vibrations, tunnelling or temperature.", "known_errors": "Against 10 measured activation energies of H₂'s reaction with dangling bonds and of the H's loss, with zero-point terms, HSE06 was 0.35 eV off on average (16% of their size). That missed our marks, but beat predicting no change between like cases. The others' mean misses were: HISS 0.36 eV (17%), r²SCAN 0.39 eV (18%). At the Si and Ge of a channel, its barriers counted from H₂ in the gas were on average 0.33 eV too low (21%), and its energies to free an H atom 0.48 eV too high (18%). Some of the measured barriers count from H₂ dissolved in the oxide, which could move that first error by 0.1 eV (6%) either way. Those are all in Si, SiGe, SiC or SiO₂, and no other material's, passivant's or step's energy was checked. In 162 cases drawn at random, a wider search from another seed found a top over 0.1 eV lower in r²SCAN for 11, by up to 1.05 eV (65% of its barrier). In 124 cases, VASP's r²SCAN barrier on the same structures differed by 0.01 eV on average (0.9%).", "notes": ["In HSE06 and r²SCAN an atom over 5 Å away moves by over 0.4 Å between the ends, so the energies may include a change in the stack itself.", "The two paths differ in whether Hf40–H227 changes, so some of the functionals' spread may come from that."], "conventions": "The reaction energy is the end's less the start's. Each is this route's own local minimum, with the reactants or the products side by side, and their lowest form can lie well under it. Atoms keep their numbers in the clean stack, but for added ones and the site's own H, which follow those, and z runs across the layers. Each near atom is given in one periodic image, so a bond may cross the cell's edge. An IAO charge is an atom's charge in our DFT code's intrinsic atomic orbitals. This thin cell's gap is wider than the bulk's, so it can hold a carrier on atoms that it would leave in a thick layer.", "bonds_in_HSE06": {"broken": ["Hf3–H226", "Hf9–O204", "Hf17–O78", "Hf20–O50", "Hf25–H226", "O162–H227"], "formed": ["Hf9–O100", "Hf14–O50", "Hf40–H227", "H226–H227"]}, "barrier_eV": {"HSE06": 1.02, "HISS": 1.12, "r²SCAN": 0.91}, "reverse_barrier_eV": {"HSE06": 0.13, "HISS": 0.16, "r²SCAN": 0.13}, "reaction_energy_eV": {"HSE06": 0.88, "HISS": 0.96, "r²SCAN": 0.78}, "agreement_of_the_functionals": {"spread_of_the_barrier": "0.21 eV, or 21% of HSE06's barrier", "all_give_the_reaction_energy_one_sign": true}, "paths": {"HSE06": {"distance_along_it_angstrom": [0.0, 0.81, 1.56, 2.45, 3.35, 3.96, 4.68], "uncorrected_energy_eV": [0.0, 0.03, 0.09, 0.42, 1.04, 0.92, 0.91], "lengths_angstrom": {"Hf3–H226": [2.3, 2.28, 2.29, 2.42, 2.74, 2.67, 2.65], "Hf9–O100": [2.96, 2.76, 2.63, 2.59, 2.53, 2.49, 2.47], "Hf9–O204": [2.69, 2.89, 2.99, 3.03, 3.06, 3.08, 3.09], "Hf14–O50": [2.88, 2.67, 2.35, 2.29, 2.24, 2.22, 2.22], "Hf17–O78": [2.79, 2.87, 2.94, 3.09, 3.35, 3.44, 3.45], "Hf20–O50": [2.31, 2.46, 2.84, 2.94, 3.06, 3.15, 3.16], "Hf25–H226": [2.09, 2.11, 2.14, 2.31, 2.84, 2.66, 2.66], "Hf36–H226": [3.41, 3.4, 3.39, 3.23, 2.86, 2.81, 2.8], "Hf40–H226": [2.19, 2.2, 2.19, 2.14, 2.17, 2.39, 2.42], "Hf40–H227": [3.89, 3.8, 3.63, 2.92, 2.42, 2.4, 2.42], "O162–H227": [0.98, 0.98, 0.98, 0.97, 1.32, 1.79, 1.86], "H226–H227": [2.9, 2.82, 2.67, 1.94, 0.93, 0.77, 0.77]}}, "r²SCAN": {"distance_along_it_angstrom": [0.0, 0.68, 1.32, 1.99, 2.69, 3.27, 3.99], "uncorrected_energy_eV": [0.0, 0.02, 0.06, 0.24, 0.56, 0.94, 0.82], "lengths_angstrom": {"Hf3–H226": [2.28, 2.27, 2.27, 2.31, 2.48, 2.66, 2.61], "Hf9–O100": [2.91, 2.72, 2.6, 2.57, 2.52, 2.5, 2.45], "Hf9–O204": [2.72, 2.9, 3.0, 3.04, 3.06, 3.07, 3.1], "Hf14–O50": [2.84, 2.64, 2.39, 2.31, 2.27, 2.24, 2.21], "Hf17–O78": [2.76, 2.83, 2.89, 2.98, 3.13, 3.28, 3.37], "Hf20–O50": [2.33, 2.48, 2.77, 2.9, 2.98, 3.05, 3.16], "Hf25–H226": [2.08, 2.1, 2.12, 2.2, 2.51, 2.83, 2.62], "Hf36–H226": [3.42, 3.41, 3.41, 3.34, 3.11, 2.9, 2.88], "Hf40–H226": [2.2, 2.2, 2.2, 2.19, 2.12, 2.19, 2.4], "O162–H227": [0.98, 0.99, 0.98, 0.97, 0.99, 1.31, 1.83], "H226–H227": [2.9, 2.86, 2.74, 2.27, 1.62, 0.94, 0.77]}}}, "hydrogen's_vibrations_in_r²SCAN": {"moving_atoms_with_all_others_held": ["H226", "H227"], "harmonic_modes_per_cm": {"start": [652, 792, 1072, 1113, 1256, 3292], "top": ["456i", 676, 809, 1369, 1398, 1851], "end": [485, 513, 593, 782, 943, 3878]}, "zero_point_energy_to_add_eV": {"barrier": {"H": -0.128, "D": -0.091}, "reverse_barrier": {"H": -0.068, "D": -0.048}, "reaction_energy": {"H": -0.061, "D": -0.043}}}, "rates": {"about": "Estimates as (kT/h) exp(−barrier/kT), with any zero-point term above, and with no entropy or tunnelling. They are for atoms that already lie as at that end, so the supply of a reactant isn't in them. A barrier under 0.15 eV has none, nor has a path with no top between its ends, or an end that is held or that lies over a dip. The isotope ratio is from the harmonic partition functions of the modes above. An error of 0.1 eV is a factor of 18 at 125 °C, and of 6 at 400 °C.", "forward at 125 °C": {"log10_per_second": {"HSE06": 1.6, "HISS": 0.4, "r²SCAN": 3.0}, "spread_in_decades": 2.6, "rate_over_that_with_D_for_every_moving_H": 3.2}, "forward at 400 °C": {"log10_per_second": {"HSE06": 6.5, "HISS": 5.7, "r²SCAN": 7.3}, "spread_in_decades": 1.6, "rate_over_that_with_D_for_every_moving_H": 2.2}}, "electrons_in_HSE06": {"gap of amorphous HfO₂, eV": 5.55, "start": {"iao_charges": {"H226": -0.34, "H227": 0.41, "Hf36": 1.61, "Hf25": 1.44, "Hf3": 1.52, "Hf40": 1.67, "O162": -0.79}, "localised orbitals over the valence edge of amorphous HfO₂": [{"eV": 5.51, "spin": "both", "filling": 0.0, "largest_shares": {"Hf40": 0.14, "Hf10": 0.04, "Hf19": 0.04, "Hf36": 0.03}}]}, "top": {"iao_charges": {"H226": -0.23, "H227": 0.23, "Hf36": 1.61, "Hf25": 1.5, "Hf3": 1.52, "Hf40": 1.66, "O162": -0.82}, "localised orbitals over the valence edge of amorphous HfO₂": [{"eV": 5.06, "spin": "both", "filling": 0.0, "largest_shares": {"Hf25": 0.1, "Hf40": 0.08, "H226": 0.08, "Hf3": 0.07}}]}, "end": {"iao_charges": {"H226": -0.05, "H227": 0.1, "Hf36": 1.6, "Hf25": 1.49, "Hf3": 1.51, "Hf40": 1.69, "O162": -0.86}, "localised orbitals over the valence edge of amorphous HfO₂": [{"eV": 5.1, "spin": "both", "filling": 0.0, "largest_shares": {"Hf25": 0.1, "Hf10": 0.1, "H226": 0.07, "Hf3": 0.06}}]}}, "ends_in_HSE06": {"start": [{"atom": "H226", "bonds_angstrom": {"Hf25": 2.086, "Hf40": 2.192, "Hf3": 2.297}, "bond_angles_degrees": [97.3, 112.1, 139.0]}, {"atom": "H227", "bonds_angstrom": {"O162": 0.981}}, {"atom": "Hf36", "bonds_angstrom": {"O210": 1.965, "O44": 1.975, "O177": 2.07, "O179": 2.114, "O207": 2.188, "O88": 2.354}}, {"atom": "Hf25", "bonds_angstrom": {"O78": 1.975, "O64": 2.051, "H226": 2.086, "O177": 2.115, "O100": 2.145, "O220": 2.253, "O198": 2.32}}, {"atom": "Hf3", "bonds_angstrom": {"O78": 1.994, "O120": 1.999, "O79": 2.05, "O80": 2.061, "O109": 2.179, "H226": 2.297}}, {"atom": "Hf40", "bonds_angstrom": {"O46": 1.956, "O50": 2.022, "O222": 2.031, "O198": 2.161, "H226": 2.192, "O207": 2.484}}, {"atom": "O162", "bonds_angstrom": {"H227": 0.981, "Si154": 1.693, "Hf24": 2.253}, "bond_angles_degrees": [107.4, 110.3, 133.9]}], "end": [{"atom": "H226", "bonds_angstrom": {"H227": 0.769}}, {"atom": "H227", "bonds_angstrom": {"H226": 0.769, "Hf40": 2.418}, "bond_angles_degrees": [81.0]}, {"atom": "Hf36", "bonds_angstrom": {"O210": 1.944, "O44": 1.953, "O177": 2.09, "O179": 2.111, "O207": 2.272, "O88": 2.38}}, {"atom": "Hf25", "bonds_angstrom": {"O78": 1.943, "O64": 2.044, "O177": 2.132, "O220": 2.136, "O198": 2.136, "O100": 2.182}}, {"atom": "Hf3", "bonds_angstrom": {"O78": 1.935, "O120": 1.975, "O80": 2.006, "O79": 2.065, "O109": 2.16}}, {"atom": "Hf40", "bonds_angstrom": {"O46": 1.93, "O50": 1.985, "O222": 2.062, "O207": 2.304, "O198": 2.343, "H227": 2.418}}, {"atom": "O162", "bonds_angstrom": {"Si154": 1.63, "Hf24": 1.984}, "bond_angles_degrees": [136.6]}]}, "near_atoms_in_HSE06_angstrom": {"start": {"H227": [-0.23, -1.49, 0.23], "H226": [-0.44, 0.95, -1.32], "O162": [0.44, -1.14, 0.86], "O222": [1.96, 0.8, -0.41], "Hf40": [0.65, 2.29, 0.02], "O207": [-1.06, 1.31, 1.53], "Si154": [-0.11, -1.46, 2.43], "Hf24": [2.48, -1.12, -0.1], "O210": [-2.11, -1.59, -0.18], "Hf36": [-2.61, -0.16, 1.06], "O80": [1.47, -1.47, -1.91], "O44": [-1.66, -1.1, 2.51], "Hf3": [-0.01, -0.54, -3.01], "O177": [-3.05, 1.05, -0.56], "O78": [-1.83, 0.23, -3.25], "O198": [-0.89, 3.45, -0.96], "O197": [0.89, -0.63, 3.35], "O79": [-0.95, -2.32, -2.63], "O206": [0.09, -3.01, 2.59], "O191": [2.04, -3.18, -0.18], "Hf25": [-2.07, 1.9, -2.22], "O46": [1.5, 3.09, 1.6], "O109": [1.51, 0.94, -3.49], "O50": [1.85, 3.01, -1.44], "Si136": [-1.65, 1.76, 3.01], "Hf20": [3.15, 1.26, -2.21], "O64": [-0.64, 2.75, -3.43], "O88": [-3.26, 1.25, 2.83], "O179": [-4.71, -0.41, 0.91], "O120": [0.56, -1.15, -4.83], "Hf14": [-0.2, 4.63, -2.65], "O220": [-4.15, 1.41, -2.92], "O100": [-3.14, 3.76, -2.3], "Hf17": [-3.96, 0.86, -4.95], "Hf9": [-3.05, 4.49, -5.17], "O204": [-4.63, 3.86, -7.25]}, "top, those over 0.1 Å from the start": {"H227": [0.0, 0.0, 0.0], "H226": [-0.37, 0.57, -0.64], "O162": [0.65, -0.71, 0.9], "O222": [2.09, 1.01, -0.51], "Hf40": [0.63, 2.33, 0.15], "O207": [-1.05, 1.5, 1.61], "Si154": [0.02, -1.27, 2.33], "Hf24": [2.48, -1.01, -0.02], "O210": [-2.23, -1.54, -0.16], "Hf36": [-2.57, -0.06, 1.07], "O80": [1.62, -1.35, -1.91], "O44": [-1.53, -0.97, 2.46], "Hf3": [0.13, -0.64, -3.05], "O78": [-1.63, 0.18, -2.93], "O198": [-1.11, 3.24, -0.99], "O197": [0.92, -0.56, 3.45], "O79": [-0.8, -2.43, -2.58], "O206": [0.26, -2.84, 2.34], "O191": [2.11, -3.05, -0.14], "Hf25": [-2.17, 1.95, -2.34], "O50": [1.42, 3.4, -1.32], "Si136": [-1.64, 1.87, 3.11], "Hf20": [3.24, 1.13, -2.28], "O120": [0.65, -1.16, -4.88], "Hf14": [-0.12, 4.53, -2.49], "O100": [-3.22, 3.86, -2.54], "Hf17": [-4.12, 0.87, -5.06], "Hf9": [-3.03, 4.43, -4.99], "O204": [-4.73, 3.81, -7.45]}, "end, those over 0.1 Å from the start": {"H227": [-0.16, 0.15, -0.34], "H226": [-0.57, 0.56, -0.84], "O162": [0.76, -0.66, 1.07], "O222": [2.05, 1.03, -0.52], "Hf40": [0.65, 2.36, 0.21], "O207": [-1.03, 1.54, 1.55], "Si154": [0.02, -1.31, 2.36], "Hf24": [2.42, -0.99, 0.04], "O210": [-2.2, -1.57, -0.14], "Hf36": [-2.55, -0.07, 1.04], "O80": [1.6, -1.34, -1.87], "O44": [-1.51, -0.83, 2.5], "Hf3": [0.15, -0.65, -3.08], "O177": [-3.0, 1.1, -0.63], "O78": [-1.57, 0.22, -2.89], "O198": [-1.14, 3.23, -1.02], "O197": [0.93, -0.91, 3.61], "O79": [-0.8, -2.42, -2.6], "O206": [-0.04, -2.89, 2.15], "O191": [2.11, -3.04, -0.1], "Hf25": [-2.19, 1.99, -2.39], "O46": [1.56, 3.16, 1.71], "O50": [1.39, 3.46, -1.27], "Si136": [-1.62, 1.84, 3.08], "Hf20": [3.24, 1.11, -2.28], "O120": [0.66, -1.16, -4.92], "Hf14": [-0.13, 4.55, -2.47], "O100": [-3.25, 3.89, -2.57], "Hf17": [-4.16, 0.88, -5.07], "Hf9": [-3.04, 4.45, -4.97], "O204": [-4.75, 3.82, -7.47]}}, "run_times": ["r²SCAN relaxation in our DFT code (225 atoms): 109 s on 16 vCPUs (AMD EPYC).", "r²SCAN single point with a search for lower states in our DFT code, 4 runs (225 to 226 atoms): 203 to 584 s each on 16 vCPUs (AMD EPYC, Intel Xeon, Intel Xeon 6975P-C).", "sketches of the reaction's routes from a model of springs: 5 s on 2 vCPUs (AMD EPYC).", "searches for saddles and their ends with a learned potential, and not DFT (226 atoms): 44 s on one shared H100.", "r²SCAN single point in our DFT code, 3 runs (226 atoms): 81 to 118 s each on 16 vCPUs (AMD EPYC 9755, Intel Xeon 6975P-C, Intel Xeon Platinum 8488C).", "r²SCAN relaxation of a reaction's end in our DFT code, 4 runs (226 atoms): 148 to 419 s each on 16 vCPUs (AMD EPYC, Intel Xeon).", "r²SCAN elastic band in our DFT code (226 atoms): 1,274 s on 16 vCPUs (Intel Xeon).", "HSE06 relaxation in our DFT code (225 atoms): 633 s on 16 vCPUs (AMD EPYC).", "HSE06 single point with a search for lower states in our DFT code (225 atoms): 48 s on one H200.", "HSE06 relaxation of a reaction's end in our DFT code, 2 runs (226 atoms): 701 to 1,984 s each on 16 vCPUs (Intel Xeon).", "HSE06 elastic band in our DFT code (226 atoms): 106 s on one H100.", "HSE06 single point with a search for lower states in our DFT code, 3 runs (226 atoms): 979 to 2,902 s each on 32 vCPUs (AMD EPYC, Intel Xeon).", "HISS single point with a search for lower states in our DFT code, 3 runs (226 atoms): 1,627 to 3,097 s each on 32 vCPUs (AMD EPYC, Intel Xeon).", "HISS single point with a search for lower states in our DFT code (225 atoms): 75 s on one H200.", "r²SCAN displacements of hydrogen in our DFT code, 3 runs (226 atoms): 272 to 448 s each on 16 vCPUs (AMD EPYC, Intel Xeon)."]}